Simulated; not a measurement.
{"formula": "Ra2MnNpO6", "space_group": "Fm-3m", "property": "relaxed structure and formation energy", "method": {"name": "r²SCAN+U (U = 1.7 eV on Mn)", "program": "dft", "known_error": "On oxides and halides with a U in our tests, it missed measured formation enthalpies by 0.03 eV per atom and volumes by 1% on average."}, "notes": ["DFT took every step of the relaxation. No distortion of lower symmetry was looked for, except any that an order of spins or orbitals brings, so the crystal may be unstable against one.", "The values with spin–orbit coupling rest on a further run, with no atom moved and the spins started along c. All the others leave it out. With Pa to Cm we haven't tested the coupling's effect on the formation energy against measurement, and it can differ much between functionals and between programs.", "The hull is built from a list of measured and predicted phases of these elements, in the same method. Most of those were relaxed by a learned potential and then loosely by DFT, which in a few left the potential's cell as it was.", "The energies of the metals with a U, and of O₂, F₂ and Cl₂, each have a shift that is fitted to measured formation enthalpies.", "The formation energy is relative to bcc Ra, Mn's fitted energy, α-Np and O₂'s fitted energy.", "Our list of phases has no other structure of this formula, so none was compared.", "Nearly all the compounds of Ra from which the hull is built are copies of like elements' compounds, so a missing competing phase is likelier than usual.", "A partly filled 5f shell has several states in r²SCAN, and a calculation can end in one that is up to 0.1 eV per atom above the lowest, with another gap and another ranking of the magnetic orders.", "The moments on neptunium are the spins alone, without the orbital moment, which opposes the spin and is usually as large or larger. The real moments on neptunium, and their order, may be quite different, or they may vanish.", "Radium and neptunium have no stable isotopes, so this crystal is radioactive.", "With spin–orbit coupling a gap in r²SCAN+U is usually too narrow, so it needn't be nearer the real one than the gap without.", "r²SCAN+U can choose the wrong magnetic order, or give one to a crystal that really has none."], "structure": {"cell": {"a": 8.531}, "sites": [["Ra", "8c", 0.25, 0.25, 0.25], ["Mn", "4a", 0, 0, 0], ["Np", "4b", 0.5, 0.5, 0.5], ["O", "24e", 0.2556, 0, 0]], "relaxed_in": "r²SCAN+U (U = 1.7 eV on Mn)", "before_relaxation": {"source": "a guess, made by putting other elements into another crystal's structure, with its cell estimated from like compounds, by learned potentials and a fit to DFT's volumes", "space_group": "Fm-3m", "cell": {"a": 8.462}, "sites": [["Ra", "8c", 0.25, 0.25, 0.25], ["Mn", "4a", 0, 0, 0], ["Np", "4b", 0.5, 0.5, 0.5], ["O", "24e", 0.2499, 0, 0]]}}, "values": {"formation_energy_eV_per_atom": -3.075, "energy_above_hull_meV_per_atom": 0, "band_gap_eV": 1.86, "gap_is_direct": true, "least_direct_gap_eV": 1.86, "density_g_per_cm3": 8.99, "volume_Å3_per_atom": 15.52, "magnetic_order": "ferromagnetic", "kind_of_order_is_decided_in_this_method": true, "net_moment_μB_per_formula_unit": 6.0, "formation_energy_with_spin_orbit_eV_per_atom": -3.1, "band_gap_with_spin_orbit_eV": 1.61, "dimensions_of_bonding": 3, "is_polar": false, "nearest_neighbours_Å": {"Np–O": 2.08, "Mn–O": 2.18, "Ra–O": 3.02}, "neighbours": {"Ra": "12 O at 3.02 Å [RaO₁₂ cuboctahedron]", "Mn": "6 O at 2.18 Å [MnO₆ octahedron]", "Np": "6 O at 2.08 Å [NpO₆ octahedron]", "O": "1 Np at 2.08 Å, 1 Mn at 2.18 Å and 4 Ra at 3.02 Å"}, "shortest_distances_of_other_pairs_Å": {"Ra–Mn": 3.69, "Ra–Np": 3.69}, "lowest_mixture_of_other_formulas": [{"formula": "Ra2NpO5", "space_group": "C2/c", "share_of_atoms": 0.8, "formation_energy_eV_per_atom": -3.247, "structure_is_by_analogy": true}, {"formula": "MnO", "space_group": "Fm-3m", "share_of_atoms": 0.2, "formation_energy_eV_per_atom": -1.97, "structure_is_from": "the Materials Project"}], "energy_above_that_mixture_meV_per_atom": -83}, "notes_on_the_results": {"notes": ["Through its 12 O, Ra shares faces with 6 Ra, 4 Mn and 4 Np, and corners with 12 Ra. Through its 6 O, Mn shares faces with 8 Ra, and corners with 6 Np. Through its 6 O, Np shares faces with 8 Ra, and corners with 6 Mn.", "The relaxed crystal is itself among the listed phases, one built by analogy with a form of Ba₂MnPuO₆.", "Occupations of the d shells' natural orbitals, out of 1 for each spin, with U = 1.7 eV on Mn: Mn, majority 0.99 × 3, 0.95 × 2 and minority 0.10 × 2, 0.03 × 3.", "The band gap is direct, at L. Both edges of the gap belong to the majority spin. r²SCAN puts the filled 5f levels of neptunium too high and the empty ones too low, so the real gap may be much wider than r²SCAN's, as it was by 1.5 to 2 eV in our tests of three dioxides."]}, "run_times": {"relaxation_and_ground_state": ["r²SCAN+U single point, 11 runs (spin-polarised): from 8 s (10 atoms, 4×4×4 k-mesh, light settings) to 2.8 min (40 atoms, 16 k-points, light settings) on 4 vCPUs (Intel Xeon), summing to 9.0 min.", "r²SCAN+U single point (40 atoms, 100 k-points, spin-polarised): 2.6 min on 16 vCPUs (Intel Xeon).", "r²SCAN+U relaxation (10 atoms, 4×4×4 k-mesh, spin-polarised, 6 steps): 45 s on 4 vCPUs (Intel Xeon).", "r²SCAN+U relaxation, 2 runs (spin-polarised, 7 steps): 33 s (20 atoms, 36 k-points) and 96 s (40 atoms, 16 k-points) on 16 vCPUs (AMD EPYC).", "r²SCAN+U single point with band energies, 3 runs (10 atoms, spin-polarised): from 25 s (4×4×4 k-mesh, bands at 13 k-points) to 41 s (6×6×6 k-mesh, bands at 33 k-points) on 4 vCPUs (Intel Xeon), summing to 1.7 min.", "r²SCAN+U+SOC single point with band energies (10 atoms, 4×4×4 k-mesh, bands at 13 k-points): 2.7 min on 4 vCPUs (Intel Xeon).", "r²SCAN+U+SOC single point with band energies (10 atoms, 4×4×4 k-mesh, with a search for the band edges over many further k-points): 2.0 min on 16 vCPUs (Intel Xeon).", "Together these used 2.8 vCPU-hours."]}}